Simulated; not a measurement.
{"formula": "RbCeCoO4", "space_group": "P2_1/m", "property": "relaxed structure and formation energy", "method": {"name": "r²SCAN+U (U = 1 eV on Ce and 2.3 eV on Co)", "program": "dft", "known_error": "On oxides and halides of Ce and uranium in our tests, it missed measured formation enthalpies by 0.04 eV per atom on average."}, "notes": ["A learned potential took the relaxation's first steps, and DFT finished it. No distortion of lower symmetry was looked for, except any that an order of spins or orbitals brings, so the crystal may be unstable against one.", "The hull is built from a list of measured and predicted phases of these elements, in the same method. Most of those were relaxed by a learned potential and then loosely by DFT, which in a few left the potential's cell as it was.", "The energies of the metals with a U, and of O₂, F₂ and Cl₂, each have a shift that is fitted to measured formation enthalpies.", "A label such as O1 counts that element's sites, in the structure's order.", "The formation energy is relative to bcc Rb, Ce's fitted energy, Co's fitted energy and O₂'s fitted energy.", "Our list of phases has no other structure of this formula, so none was compared.", "Its gap is called direct or indirect in the zone of the magnetic cell, which is twice as large as the crystal's primitive cell and folds its bands.", "In our tests on oxides, the gap in r²SCAN with a U missed measured ones by 0.5 eV on average, and was about as often too wide as too narrow.", "r²SCAN+U can choose the wrong magnetic order, or give one to a crystal that really has none."], "caution": "Some of these results are doubtful; see the notes after them.", "values": {"formation_energy_eV_per_atom": -2.277, "energy_above_hull_meV_per_atom": 134, "band_gap_eV": 1.88, "gap_is_direct": true, "least_direct_gap_eV": 1.88, "density_g_per_cm3": 4.9, "volume_Å3_per_atom": 16.88, "magnetic_order": "antiferromagnetic", "kind_of_order_is_decided_in_this_method": true, "net_moment_μB_per_formula_unit": 0.0, "dimensions_of_bonding": 3, "is_polar": false, "nearest_neighbours_Å": {"Co–O": 1.77, "Ce–O": 2.14, "Rb–O": 2.75}, "neighbours": {"Rb": "8 O at 2.75 to 3.41 Å", "Ce": "6 O at 2.14 to 2.38 Å [distorted CeO₆ trigonal prism; 2 more O at 3.12 Å]", "Co": "4 O (1 at 1.77, 2 at 1.87 and 1 at 1.93 Å) [CoO₄, with angles of 93, 94, 99 and 131°]", "O1": "1 Co at 1.93 Å, 1 Ce at 2.14 Å and 1 Rb at 2.75 Å", "O2": "1 Co at 1.77 Å, 1 Ce at 2.31 Å and 3 Rb (1 at 2.98 and 2 at 3.05 Å)", "O3": "1 Co at 1.87 Å, 2 Ce at 2.28 and 2.38 Å and 2 Rb at 2.97 and 3.41 Å"}, "shortest_distances_of_other_pairs_Å": {"Ce–Co": 3.03, "Rb–Rb": 3.46, "Rb–Co": 3.5, "Ce–Ce": 3.72, "Rb–Ce": 3.99}, "lowest_mixture_of_other_formulas": [{"formula": "RbCoO2", "space_group": "I-42d", "share_of_atoms": 0.571, "formation_energy_eV_per_atom": -1.393, "structure_is_by_analogy": true}, {"formula": "CeO2", "space_group": "Fm-3m", "share_of_atoms": 0.429, "formation_energy_eV_per_atom": -3.768, "structure_is_from": "the Materials Project"}], "energy_above_that_mixture_meV_per_atom": 134}, "structure": {"cell": {"a": 5.619, "b": 5.739, "c": 7.55, "beta": 103.87}, "sites": [["Rb", "2e", 0.1472, 0.25, 0.098], ["Ce", "2e", 0.8018, 0.25, 0.5285], ["Co", "2e", 0.3691, 0.25, 0.7023], ["O", "2e", 0.41, 0.25, 0.455], ["O", "2e", 0.6878, 0.25, 0.8033], ["O", "4f", 0.135, 0.013, 0.682]], "relaxed_in": "r²SCAN+U (U = 1 eV on Ce and 2.3 eV on Co)", "before_relaxation": {"source": "a calculated one from the Alexandria database", "space_group": "P2_1/m", "cell": {"a": 5.671, "b": 5.858, "c": 7.656, "beta": 104.07}, "sites": [["Rb", "2e", 0.1495, 0.25, 0.1017], ["Ce", "2e", 0.8056, 0.25, 0.5289], ["Co", "2e", 0.3709, 0.25, 0.6955], ["O", "2e", 0.4166, 0.25, 0.4533], ["O", "2e", 0.6889, 0.25, 0.7986], ["O", "4f", 0.1394, 0.0154, 0.6785]]}}, "notes_on_the_results": {"notes": ["Through its 6 O, Ce shares edges with 2 Ce and 2 Co, and corners with 2 Co. Through its 4 O, Co shares edges with 2 Ce, and corners with 2 Ce. That count leaves out Rb.", "Occupations of the f and d shells' natural orbitals, out of 1 for each spin, with U = 1 eV on Ce and 2.3 eV on Co: Ce, majority 0.10, 0.09, 0.08, 0.06, 0.05, 0.03 × 2 and minority 0.11 × 2, 0.05 × 3, 0.04, 0.02; Co, majority 1.00 × 2, 0.99 × 2, 0.98 and minority 0.99, 0.37, 0.33, 0.22, 0.16.", "The electrons with a U may settle in several states, and this is the lowest that a search found in this cell."]}, "run_times": {"relaxation_and_ground_state": ["The learned potential PET-OMat, first guess at the structure, which DFT may not use (14 atoms): 15 s on 4 vCPUs (Intel Xeon).", "r²SCAN+U single point, 8 runs (14 atoms): from 22 s (40 k-points, light settings) to 79 s (40 k-points, spin-polarised) on 4 vCPUs (Intel Xeon), summing to 5.7 min.", "r²SCAN+U single point, 12 runs (spin-polarised): from 9 s (28 atoms, 12 k-points, light settings) to 66 s (28 atoms, 80 k-points) on 16 vCPUs, summing to 4.8 min.", "r²SCAN+U search for the lowest filling of the orbitals, 3 runs (spin-polarised, light settings): from 29 s (28 atoms, 9 k-points) to 50 s (14 atoms, 12 k-points) on 4 vCPUs (Intel Xeon), summing to 2.0 min.", "r²SCAN+U relaxation, 2 runs (14 atoms, spin-polarised): 51 s (36 k-points, 8 steps) and 2.2 min (90 k-points, 9 steps) on 16 vCPUs (Intel Xeon).", "r²SCAN+U single point with band energies, 2 runs (28 atoms, 80 k-points, spin-polarised): 87 s (bands at 54 k-points) and 1.9 min (bands at 92 k-points) on 16 vCPUs (Intel Xeon).", "Together these used 3.5 vCPU-hours."]}}